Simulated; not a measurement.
{"formula": "VOCl", "space_group": "Pmmn", "property": "one free layer's structure and bands, and the energy to peel it off the crystal", "method": {"name": "r²SCAN+U+rVV10 (U = 1 eV on V), with HSE06 for the gap that is marked so", "program": "dft", "known_error": "Layers with moments or a Hubbard U are all but untested against measurement, and in our tests of r²SCAN+rVV10 on others its exfoliation energies lay within the wide scatter of measurements for three crystals and 35% under the one measurement for a fourth, the gaps of 11 monolayers were on average a fifth narrower than tunnelling spectra give on a substrate (which itself narrows them), and the ionisation energies of three dichalcogenides were within 0.15 eV of the usual values on a substrate, so that with the narrow gaps their affinities came out 0.4 to 0.6 eV too large, while wide-gap BN's ionisation energy was 1.5 eV too small. Those tests were all without HSE06."}, "notes": ["The gap is called direct or indirect in the zone of the layer's magnetic cell.", "Here k is in the reciprocal vectors of the layer's cell.", "The layer's gap and levels depend on the Hubbard U, and on the program: in our tests on three such layers, two programs' gaps differed by 0.03 to 0.5 eV.", "The layer's values leave out spin–orbit coupling.", "The free layer keeps the order of spins that it has within the crystal, and no other was tried.", "The crystal's spins or orbitals distort it. The bulk structure given here averages that out, but the layer keeps it, and its strain and contacts are counted from the distorted crystal.", "The shortest contact between the crystal's layers is Cl–Cl.", "The layer was relaxed with about 14 Å of vacuum between its images, keeping its symmetry, and wasn't tested for distortions or unstable vibrations. Its cell is converged to about 0.3% by its stress, with any steps made between relaxations in fixed cells.", "The space group and the ground state are the bulk crystal's, as are the sizes of the errors in the later notes, though their warnings about the method hold for the layer too.", "The remaining notes are on the crystal's structure and ground state.", "In our tests on oxides, the gap in r²SCAN with a U missed measured ones by 0.5 eV on average, and was about as often too wide as too narrow.", "r²SCAN+U+rVV10 can choose the wrong magnetic order, or give one to a crystal that really has none."], "caution": "Some of these results are doubtful; see the notes after them.", "values": {"exfoliation_energy_meV_per_Å2": 14.7, "exfoliation_energy_meV_per_atom": 31, "layer_band_gap_eV": 1.59, "layer_gap_is_direct": null, "layer_least_direct_gap_eV": 1.65, "layer_least_direct_gap_at": "k = (0.5, 0)", "layer_band_gap_hse06_eV": 3.07, "layer_ionisation_energy_eV": 6.67, "layer_electron_affinity_eV": 5.07, "layer_magnetic_order": "antiferromagnetic", "layer_thickness_between_outermost_nuclei_Å": 5.25, "layer_strain_when_freed_percent": 0.0, "layer_spacing_in_the_crystal_Å": 7.92, "shortest_contact_between_layers_Å": 3.65}, "structure": {"free_layer": {"layer_group_in_its_standard_setting": "p112/a", "cell": {"a": 4.987, "b": 5.02, "gamma": 97.19}, "columns": ["element", "x", "y", "height_Å", "moment_within_its_sphere_μB"], "atoms": [["V", 0.0, 0.75, -0.924, 1.51], ["V", 0.5, 0.25, -0.924, -1.51], ["V", 0.0, 0.25, 0.924, 1.51], ["V", 0.5, 0.75, 0.924, -1.51], ["O", 0.25, 0.5, -0.361, 0.0], ["O", 0.75, 0.0, -0.361, 0.0], ["O", 0.25, 0.0, 0.361, 0.0], ["O", 0.75, 0.5, 0.361, 0.0], ["Cl", 0.25, 0.0, -2.626, 0.0], ["Cl", 0.75, 0.5, -2.626, 0.0], ["Cl", 0.25, 0.5, 2.626, 0.0], ["Cl", 0.75, 0.0, 2.626, 0.0]], "relaxed_in": "r²SCAN+U+rVV10 (U = 1 eV on V)"}, "bulk_crystal": {"origin_choice": 2, "cell": {"a": 3.31, "b": 3.753, "c": 7.917}, "sites": [["V", "2a", 0.25, 0.25, 0.1166], ["O", "2b", 0.25, 0.75, 0.0457], ["Cl", "2b", 0.25, 0.75, 0.6687]], "relaxed_in": "r²SCAN+U+rVV10 (U = 1 eV on V)", "starting_structure": "a measured one from the Crystallography Open Database"}}, "ground_state": {"method": "r²SCAN+U+rVV10", "program": "dft", "energy_above_hull_meV_per_atom": 0, "magnetic_order": "antiferromagnetic"}, "notes_on_the_results": {"notes": ["The layer's gap comes out indirect, with its valence top at k = (0.5, 0) and its conduction bottom at a point near k = (0.22, −0.14), but by under 0.1 eV, too little for the method to settle.", "In HSE06, by the DFT code, at the same positions and without spin–orbit coupling, the layer's gap is 3.07 eV. The crystal's gap in HSE06 is 3.03 eV.", "The cell given is the layer's magnetic one, with 2 times the area of its chemical cell.", "Its electrons with a Hubbard U keep the orbitals that they fill in the crystal.", "The remaining notes are on the crystal's structure and ground state.", "In its magnetic order, a distortion strains the crystal by up to 0.3%, which is averaged out in the structure that is given."]}, "run_times": {"this_property": ["r²SCAN+U+rVV10 single point, 3 runs (12 atoms, 100 k-points, spin-polarised): 8 to 10 s each on 16 vCPUs (AMD EPYC), summing to 27 s.", "r²SCAN+U+rVV10 single point, 2 runs (12 atoms, 25 k-points, spin-polarised, cell with vacuum): 27 to 38 s each on 4 vCPUs (AMD EPYC).", "r²SCAN+U+rVV10 relaxation in a fixed cell, 4 runs (12 atoms, 25 k-points, spin-polarised, cell with vacuum): from 16 s to 19 s (both of those: 4 steps) on 16 vCPUs (AMD EPYC), summing to 70 s.", "r²SCAN+U+rVV10 single point with band energies, 3 runs (12 atoms, 25 k-points, spin-polarised, cell with vacuum): from 13 s (bands at 10 k-points) to 30 s (bands at 74 k-points) on 16 vCPUs (AMD EPYC), summing to 63 s.", "HSE06 single point with band energies (12 atoms, 20 k-points, bands at 4 k-points, spin-polarised, cell with vacuum): 33 s on 32 vCPUs (AMD EPYC).", "HSE06 single point with band energies (12 atoms, 40 k-points, bands at 5 k-points, spin-polarised): 26 s on 16 vCPUs (AMD EPYC).", "Together these used 72 vCPU-minutes."]}}